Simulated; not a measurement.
{"formula": "Y(CO3)2", "space_group": "I-42d", "property": "lattice thermal conductivity", "of": {"temperature_K": 300}, "method": {"name": "harmonic phonons by finite displacements in r²SCAN", "program": "Our DFT code for the forces and phonopy 4.13 for the interpolation, with our own scripts for the force constants and sums", "known_error": "In our tests of r²SCAN, 11 of 136 crystals with a measured structure had an imaginary mode, and in 7 crystals whose lowest mode was at 20i to 73i cm⁻¹, VASP's lay within 9 cm⁻¹ of it."}, "notes": ["The electrons are smeared by 0.15 eV, which weakens any anomaly that comes from the Fermi surface.", "The k-points can move a metal's low modes far: in our tests a denser mesh raised one by half in one metal, and made a large imaginary one real in another.", "The spectrum is that of this magnetic state, and weak moments that the real metal lacks could hide an instability.", "The remaining notes are on the crystal's structure and ground state.", "r²SCAN can give a metal moments that are too large, or that the real one lacks, and can choose the wrong order."], "caution": "Some of these results are doubtful; see the notes after them.", "values": {"conductivity_W_per_m_K": null}, "structure": {"cell": {"a": 7.811, "c": 6.809}, "sites": [["Y", "4a", 0, 0, 0], ["C", "8d", 0.3127, 0.25, 0.125], ["O", "8d", 0.1482, 0.25, 0.125], ["O", "16e", 0.1058, 0.1436, 0.7291]], "relaxed_in": "r²SCAN", "starting_structure": "a calculated one from the Alexandria database"}, "ground_state": {"method": "r²SCAN", "program": "our DFT code", "energy_above_hull_meV_per_atom": 128, "magnetic_order": "ferromagnetic", "kind_of_order_is_decided_in_this_method": false}, "notes_on_the_results": {"notes": ["No conductivity was calculated, since the Boltzmann equation needs every phonon to be real.", "The imaginary modes weren't calculated again with more k-points, although too few can make one where the bands are steep.", "There are imaginary modes at 4 of the 4 wavevectors that were calculated. The lowest calculated mode is 93i cm⁻¹ at Γ. It has 85% of its kinetic energy on O and 12% on Y. O moves furthest. So in r²SCAN the crystal would distort at 0 K, but that functional can invent such a mode in a magnetic metal. In our test it gave a stable ferromagnet (hcp Co) a mode of about 250i cm⁻¹ in two codes, where PBEsol has a real one at 266 cm⁻¹.", "The remaining notes are on the crystal's structure and ground state.", "The magnetic order is undecided, since a rougher run with opposed spins, which are slight within the atomic spheres, ended near or below parallel spins and wasn't followed up.", "The crystal's carriers and moments are those of holes in its anions' p bands. A functional without exact exchange spreads such holes too far, and so can a hybrid on the same symmetric structure. A real crystal would probably trap them, on single anions or in bonds between two, and not be a magnetic metal."]}, "run_times": {"this_property": ["Our DFT code, r²SCAN single point, 66 runs (spin-polarised): from 15 s to 1.8 min (both of those: 18 atoms, 6×6×6 k-mesh) on 16 vCPUs (AMD EPYC), summing to 61 min.", "phonopy, phonon spectrum and thermal properties from given force constants (18 atoms): 2 s on 4 vCPUs (AMD EPYC).", "phonopy, phonon density of states from given force constants (18 atoms): 2 s on 4 vCPUs (AMD EPYC).", "Together these used 16 vCPU-hours."]}}